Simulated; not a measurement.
{"formula": "Zr4AgAuC2", "space_group": "Amm2", "property": "Mössbauer parameters", "of": {"nucleus": "197Au"}, "method": {"name": "r²SCAN", "program": "dft", "known_error": "Those of linear gold(I) were 11 to 38% too small, and those of square-planar gold(III) up to 1.9 mm/s off, most of all where the measured one is near zero."}, "notes": ["Spin–orbit coupling is left out, which can move the gradients at and beside Au. In our tests it moved some heavy elements' by next to nothing, and Bi's in Bi₂Se₃ by over half.", "The line was fitted to shifts from −1.47 to +2.45 mm/s, so one outside that range may be further off."], "values": {"sites": {"Au": {"isomer_shift_mm_per_s": null, "quadrupole_splitting_mm_per_s": 1.98, "Vzz_1e21_V_per_m2": 18.2, "asymmetry": 0.4, "Vzz_axis": "along b"}}}, "structure": {"cell": {"a": 4.699, "b": 3.279, "c": 17.376}, "sites": [["Zr", "2a", 0, 0, 0], ["Zr", "2a", 0, 0, 0.1835], ["Zr", "2b", 0.5, 0, 0.3929], ["Zr", "2b", 0.5, 0, 0.5779], ["Ag", "2a", 0, 0, 0.8326], ["Au", "2b", 0.5, 0, 0.7457], ["C", "2a", 0, 0, 0.5922], ["C", "2b", 0.5, 0, 0.9843]], "relaxed_in": "r²SCAN", "starting_structure": "a calculated one from the Open Quantum Materials Database"}, "ground_state": {"method": "r²SCAN", "program": "dft", "energy_above_hull_meV_per_atom": 17, "magnetic_order": "none"}, "notes_on_the_results": {"notes": ["The parameters are for atoms at rest. Velocities are for the γ ray of 77.3 keV. The splitting has the sign of eQVzz, for the ground level's tabulated quadrupole moment Q of +547 mb (Stone, IAEA, INDC(NDS)-0833, 2021).", "At Au the isomer shift comes out as +4.92 mm/s.", "By Löwdin's projections in the DFT code, Au's d orbitals hold 9.60 electrons, and dxy + dx²−y² − (dxz + dyz)/2 − dz² is −0.05, with z along the axis of Vzz. These counts move charge from anions to cations, so they compare only between sites with like neighbours, and to about 0.03 electron. A positive imbalance makes Vzz more positive, but uneven p orbitals, which aren't counted, often outweigh it.", "The isomer shift is against a source in Pt, from the density at the nucleus by a straight line that is fitted to the measured shifts of 12 sites. It misses those by nearly a fifth of their range, so the shift isn't given as a value."]}, "run_times": {"this_property": ["r²SCAN single point with electric field gradients (8 atoms, 3,000 k-points): 2.6 min on 4 vCPUs (Intel Xeon).", "r²SCAN single point with electric field gradients on a coarser k-mesh as a check (8 atoms, 1,440 k-points): 89 s on 4 vCPUs (Intel Xeon).", "r²SCAN single point (8 atoms, 630 k-points): 49 s on 4 vCPUs (AMD EPYC).", "Together these used 20 vCPU-minutes."]}}